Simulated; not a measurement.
{"formula": "TiNbI6", "space_group": "C2/m", "property": "orbital make-up of the electronic states", "method": {"name": "r²SCAN+U+rVV10 (U = 1.4 eV on Ti), with Löwdin's projections of the states", "program": "our DFT code", "known_error": "In our tests on eleven compounds of Cr to Ni, VASP's U, which acts on other orbitals than our DFT code's, gave the d states 1 to 9 points more of the valence edge, in one made the lowest empty state another band's, and moved the d states' centre up by up to 0.4 eV and the anion's p down by up to 0.6 in the five where those were compared, while another choice of orbitals often changes a share by 10 to 60% of itself."}, "notes": ["Our DFT code projects the states on free atoms' orbitals, made orthogonal by Löwdin's method, and our own script averages over energy, so counts and shares are approximate.", "A shell's centre is the mean energy of the middle 80% of its filled states, over all its element's atoms, and its marks are the means around their 10% and 90% points. Its count includes its share of the bonds, so a formally empty shell has one too.", "Energies are from the valence-band top, and states are counted down to −17 eV. A shell may have gaps between its marks, so its centre is a mean and needn't be a level. Weight in a distant band can pull a mark far out, and the centre too.", "The U lowers the filled states of the shell that it acts on and raises the empty ones, so these figures depend on its size.", "The shares of the highest filled and the lowest empty state are means over any states that are degenerate with them. Those within 0.3 eV can differ, since a flatter band nearby can outweigh that state.", "The rest of the states lies in shells that aren't named, such as most elements' outer s, or in no orbital, as between the atoms. Most metals' empty p shells aren't projected on, so their neighbours' counts and shares take in part of that weight.", "These states are calculated without spin–orbit coupling, which would split I 5p.", "The remaining notes are on the crystal's structure and ground state.", "r²SCAN+U+rVV10 can choose the wrong magnetic order, or give one to a crystal that really has none.", "With a U, an order of the d orbitals can distort a crystal far more than it really does."], "caution": "The crystal's structure or ground state is in some doubt; see the notes after the results.", "structure": {"cell": {"a": 7.172, "b": 12.38, "c": 13.313, "beta": 90.5}, "sites": [["Ti", "2a", 0, 0, 0], ["Ti", "2c", 0, 0, 0.5], ["Nb", "4i", 0.0038, 0, 0.2473], ["I", "4i", 0.3173, 0, 0.6247], ["I", "4i", 0.323, 0, 0.1204], ["I", "8j", 0.1597, 0.1603, 0.8771], ["I", "8j", 0.1608, 0.1599, 0.3723]], "relaxed_in": "r²SCAN+U+rVV10 (U = 1.4 eV on Ti)", "starting_structure": "a calculated one from the Open Quantum Materials Database"}, "values": {"filled_shells": {"Ti 3d": {"electrons_per_atom": 2.6, "centre_eV": -2.57, "lower_mark_eV": -5.4, "upper_mark_eV": -0.9}, "Nb 4d": {"electrons_per_atom": 4.0, "centre_eV": -2.72, "lower_mark_eV": null, "upper_mark_eV": -0.2}, "I 5p": {"electrons_per_atom": 5.2, "centre_eV": -3.06, "lower_mark_eV": -4.6, "upper_mark_eV": -1.6}}, "shares_within_0.3_eV_of_the_valence_band_top_percent": {"Nb 4d": 64, "I 5p": 30, "Ti 3d": 4, "the rest": 1}, "shares_within_0.3_eV_of_the_conduction_band_bottom_percent": {"Nb 4d": 71, "I 5p": 21, "Ti 3d": 6, "the rest": 2}, "shares_of_the_highest_filled_state_percent": {"Nb 4d": 61, "I 5p": 38, "the rest": 1}, "shares_of_the_lowest_empty_state_percent": {"Nb 4d": 76, "I 5p": 16, "Ti 3d": 5, "the rest": 3}, "other_spins_edge_below_the_valence_band_top_eV": 1.08, "other_spins_edge_above_the_conduction_band_bottom_eV": 0.29, "top_and_bottom_have_opposite_spins": false}, "ground_state": {"method": "r²SCAN+U+rVV10", "program": "our DFT code", "energy_above_hull_meV_per_atom": 38, "magnetic_order": "ferrimagnetic"}, "notes_on_the_results": {"notes": ["Part of Nb 4d lies far down, among the s bands, which pull its lower mark down to −6.8 eV, so that isn't given as a value.", "The remaining notes are on the crystal's structure and ground state.", "The crystal's structure is within 0.1 Å of space group P-31m.", "The crystal's relaxation began in space group P-31m with 8 atoms in the primitive cell, and didn't keep that symmetry.", "The electrons with a U may settle in several states, and this is the lowest that a search found in this cell.", "The crystal has moments on Nb, which has no U, and in our tests on such compounds so narrow a gap in r²SCAN+U+rVV10 was typically a seventh of HSE06's."]}, "run_times": {"this_property": ["Our DFT code, r²SCAN+U+rVV10 single point with density of states (32 atoms, 36 k-points, 200-point k-mesh for the density of states, spin-polarised): 9.0 min on 16 vCPUs (AMD EPYC)."]}}